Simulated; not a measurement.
{"formula": "MnV3O8", "space_group": "Cm", "property": "band gap", "method": {"name": "HSE06, without phonons or spin–orbit coupling", "program": "dft", "known_error": "In our tests on 44 magnetic insulators of 3d metals, HSE06 missed the measured gap, mostly an edge of absorption, by 0.7 eV on average, and was usually too wide."}, "notes": ["The least direct gap is taken within one spin.", "HSE06's band edges were sought on its k-mesh, at points where the ground state's bands lie at or near their edges, and where its own levels pointed to a narrower gap. So a place that symmetry doesn't fix is usually taken from those bands, and is only rough.", "HSE06 can hold up moments and open a false gap in a compound that is really a metal, as many with one d electron or a mixed valence are.", "Coordinates of k are in the reciprocal axes of the conventional cell.", "The remaining notes are on the crystal's structure and ground state.", "r²SCAN+U can choose the wrong magnetic order, or give one to a crystal that really has none."], "caution": "The crystal's structure or ground state is in some doubt; see the notes after the results.", "structure": {"cell": {"a": 11.831, "b": 3.731, "c": 6.534, "beta": 106.17}, "sites": [["Mn", "2a", 0, 0, 0], ["V", "2a", 0.1096, 0, 0.5815], ["V", "2a", 0.3046, 0, 0.0116], ["V", "2a", 0.4094, 0, 0.5826], ["O", "2a", 0.0843, 0, 0.326], ["O", "2a", 0.1566, 0, 0.9528], ["O", "2a", 0.2654, 0, 0.6761], ["O", "2a", 0.3498, 0, 0.3192], ["O", "2a", 0.4662, 0, 0.9521], ["O", "2a", 0.5779, 0, 0.615], ["O", "2a", 0.839, 0, 0.0175], ["O", "2a", 0.9507, 0, 0.6398]], "relaxed_in": "r²SCAN+U (U = 1.7 eV on Mn and 1 eV on V)", "starting_structure": "a calculated one from the Alexandria database"}, "values": {"band_gap_eV": 1.13, "gap_type": "indirect", "valence_top_at": "near k = (0, 0.5, 0)", "conduction_bottom_at": "zone-boundary point k = (1, 0, −0.5)", "least_direct_gap_eV": 1.52, "least_direct_gap_at": "zone-boundary point k = (0.5, 0.5, 0)", "sizes_of_the_largest_moments_within_atomic_spheres_μB": {"Mn": 3.33, "V": 0.73}}, "ground_state": {"method": "r²SCAN+U", "program": "dft", "energy_above_hull_meV_per_atom": 47, "band_gap_eV": 0.0, "magnetic_order": "ferromagnetic", "kind_of_order_is_decided_in_this_method": false}, "notes_on_the_results": {"notes": ["Both edges belong to the majority spin.", "The structure was relaxed as a metal's, since r²SCAN+U leaves it no gap.", "The remaining notes are on the crystal's structure and ground state.", "The magnetic order is undecided, since the lowest states are too close to rank with confidence.", "The crystal comes out as a metal with its U, which suits insulators: a U favours moments, and an order of charges or orbitals that would open a gap can be missed."]}, "run_times": {"this_property": ["HSE06 single point with band energies, 2 runs (12 atoms, 108 k-points, spin-polarised): 69 s (bands at 7 k-points) and 79 s (bands at 8 k-points) on 16 vCPUs (AMD EPYC)."]}}